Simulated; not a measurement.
{"formula": "RbGdAgTe3", "space_group": "Cmcm", "property": "relaxed structure and formation energy", "method": {"name": "r²SCAN+rVV10", "program": "dft"}, "notes": ["A learned potential took the relaxation's first steps, and DFT finished it. No distortion of lower symmetry was looked for, except any that an order of spins or orbitals brings, so the crystal may be unstable against one.", "The values with spin–orbit coupling rest on a further run, with no atom moved and the spins started along c. All the others leave it out.", "The hull is built from a list of measured and predicted phases of these elements, in the same method. Most of those were relaxed by a learned potential and then loosely by DFT, which in a few left the potential's cell as it was.", "In our tests the cohesive energies of 22 transition metals missed by 0.4 eV per atom on average, and a compound carries its elements' errors in proportion.", "The states at the Fermi level are averaged over about 0.1 eV.", "A label such as Te1 counts that element's sites, in the structure's order.", "Our list of phases has no other structure of this formula, so none was compared."], "caution": "Some of these results are doubtful; see the notes after them.", "values": {"formation_energy_eV_per_atom": -1.056, "energy_above_hull_meV_per_atom": 63, "cohesive_energy_eV_per_atom": 3.69, "band_gap_eV": 0.0, "states_at_fermi_level_per_eV_per_atom": 0.62, "unenhanced_sommerfeld_coefficient_mJ_per_K2_per_mol_of_atoms": 1.47, "density_g_per_cm3": 6.0, "volume_Å3_per_atom": 33.83, "magnetic_order": "ferromagnetic", "kind_of_order_is_decided_in_this_method": false, "net_moment_μB_per_formula_unit": 6.72, "formation_energy_with_spin_orbit_eV_per_atom": -1.063, "band_gap_with_spin_orbit_eV": 0.0, "states_at_fermi_level_with_spin_orbit_per_eV_per_atom": 0.62, "dimensions_of_bonding": 3, "is_polar": false, "nearest_neighbours_Å": {"Ag–Te": 2.76, "Gd–Te": 3.1, "Rb–Te": 3.65}, "neighbours": {"Rb": "8 Te (2 at 3.65, 4 at 3.68 and 2 at 3.98 Å)", "Ag": "4 Te (2 at 2.76 and 2 at 2.81 Å) and 4 Gd at 3.61 Å [AgTe₄ tetrahedron, angles 101 to 112°]", "Gd": "6 Te at 3.10 Å and 4 Ag at 3.61 Å [GdTe₆ octahedron, angles 84 to 96°]", "Te1": "2 Ag at 2.81 Å (101° apart), 2 Gd at 3.10 Å and 2 Rb at 3.65 Å", "Te2": "1 Ag at 2.76 Å, 2 Gd at 3.10 Å and 3 Rb (2 at 3.68 and 1 at 3.98 Å)"}, "lowest_mixture_of_other_formulas": [{"formula": "RbGd2Ag3Te5", "space_group": "Cmcm", "share_of_atoms": 0.306, "formation_energy_eV_per_atom": -1.026}, {"formula": "RbGdTe2", "space_group": "R-3m", "share_of_atoms": 0.278, "formation_energy_eV_per_atom": -1.633, "structure_is_by_analogy": true}, {"formula": "RbGdTe4", "space_group": "P4/nbm", "share_of_atoms": 0.25, "formation_energy_eV_per_atom": -1.106, "structure_is_from": "the Materials Project"}, {"formula": "RbAg3Te2", "space_group": "C2/m", "share_of_atoms": 0.167, "formation_energy_eV_per_atom": -0.451, "structure_is_from": "the Materials Project"}], "energy_above_that_mixture_meV_per_atom": 63}, "structure": {"cell": {"a": 4.323, "b": 16.517, "c": 11.37}, "sites": [["Rb", "4c", 0, 0.2475, 0.25], ["Ag", "4c", 0, 0.5337, 0.25], ["Gd", "4a", 0, 0, 0], ["Te", "4c", 0, 0.9253, 0.25], ["Te", "8f", 0, 0.3701, 0.5513]], "relaxed_in": "r²SCAN+rVV10", "before_relaxation": {"source": "a calculated one from the Open Quantum Materials Database", "space_group": "Cmcm", "cell": {"a": 4.333, "b": 16.975, "c": 11.419}, "sites": [["Rb", "4c", 0, 0.2467, 0.25], ["Ag", "4c", 0, 0.5341, 0.25], ["Gd", "4a", 0, 0, 0], ["Te", "4c", 0, 0.9258, 0.25], ["Te", "8f", 0, 0.3726, 0.5496]]}}, "notes_on_the_results": {"notes": ["Through its 4 Te, Ag shares edges with 4 Gd, and corners with 2 Ag (Ag–Te–Ag 101°). Through its 6 Te, Gd shares edges with 4 Ag and 2 Gd, and corners with 2 Gd (Gd–Te–Gd 133°). That count leaves out Rb.", "The formation energy is relative to bcc Rb, fcc Ag, ferromagnetic hcp Gd and trigonal Te.", "The magnetic order is undecided, since the lowest states are too close to rank with confidence.", "r²SCAN+rVV10 can choose the wrong magnetic order in a metal."], "on_the_method": {"known_error": "On compounds with a large volume per atom in our tests, it missed measured formation enthalpies by 0.06 eV per atom and volumes by 1.7% on average. Its competing phases and elements may have used any of our builds. Put on one zero, their energies agreed within 0.13 meV per atom in nine of ten, but about one magnetic run in fifty ended in another state."}}, "run_times": {"relaxation_and_ground_state": ["The learned potential PET-OMat, first guess at the structure, which DFT may not use (12 atoms): 10 s on 4 vCPUs (AMD EPYC).", "r²SCAN+rVV10 single point (12 atoms, 24 k-points, spin-polarised): 50 s on 4 vCPUs (Intel Xeon).", "r²SCAN+rVV10 single point, 18 runs (spin-polarised): from 13 s (12 atoms, 120 k-points, light settings) to 3.2 min (24 atoms, 160 k-points) on 16 vCPUs (Intel Xeon), summing to 17 min.", "r²SCAN+rVV10 relaxation (12 atoms, 120 k-points, spin-polarised, 6 steps): 53 s on 16 vCPUs (Intel Xeon).", "r²SCAN+rVV10 single point with band energies (12 atoms, 320 k-points, bands at 122 k-points, spin-polarised): 63 s on 16 vCPUs (Intel Xeon).", "r²SCAN+rVV10 single point with density of states (12 atoms, 81 k-points, 648-point k-mesh for the density of states, spin-polarised): 38 s on 16 vCPUs (Intel Xeon).", "r²SCAN+rVV10+SOC single point with density of states (12 atoms, 81 k-points, 648-point k-mesh for the density of states): 58 s on 16 vCPUs (AMD EPYC).", "Together these used 5.7 vCPU-hours."]}}